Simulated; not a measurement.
{"formula": "Sr(HSeO3)2", "space_group": "P-1", "property": "Seebeck coefficient against doping and temperature", "of": {"carriers": "holes"}, "method": {"name": "Boltzmann equation at a constant relaxation time, on HSE06's bands with spin–orbit coupling, as our own script fitted them to its levels and r²SCAN's", "program": "The DFT code and BoltzTraP2 26.3.1", "known_error": "In our only tests with gaps over 1 eV in r²SCAN, on three oxides and TiCoSb, whose gaps reach 2.2 eV, it fell short of all 14 measured coefficients, typically by a third."}, "notes": ["BoltzTraP2 interpolated the bands from 166 k-points that symmetry leaves distinct, and misses further points near the edges by about 3 meV.", "Each mass is that of one parabolic band with as many holes and the same conductivity or Seebeck coefficient.", "The values without an axis are for grains of all orientations side by side. In so low a symmetry the axes are the conductivity's principal ones, which are found anew at each doping and temperature.", "While one sign of carrier conducts, the coefficient depends on how the relaxation time changes with energy, and not on its length. The second set of values has scattering in proportion to the density of states, which in doped crystals missed measurements by more, nearly always falling short, and sometimes had the wrong sign.", "The highest power factor is sought among the dopings of 10¹⁷ to 10²¹ per cm³ that give the coefficient the carriers' own sign, and leave the Fermi level within 0.5 eV of the gap.", "Doping only moves the Fermi level in the static crystal's bands, which is crude at 10²¹ per cm³. Phonon drag and polarons are left out, and whether the crystal can be so doped or so heated isn't calculated.", "The remaining notes are on the crystal's structure and ground state.", "The gap in r²SCAN+rVV10 is typically 20 to 30% too narrow, by our tests."], "structure": {"cell": {"a": 5.866, "b": 7.249, "c": 7.609, "alpha": 96.45, "beta": 104.37, "gamma": 106.39}, "sites": [["Sr", "2i", 0.166, 0.2817, 0.4469], ["H", "2i", 0.2461, 0.0359, 0.9465], ["H", "2i", 0.4385, 0.0454, 0.6909], ["Se", "2i", 0.1494, 0.7583, 0.2256], ["Se", "2i", 0.4272, 0.7013, 0.8617], ["O", "2i", 0.0516, 0.5579, 0.311], ["O", "2i", 0.0624, 0.9169, 0.3476], ["O", "2i", 0.2591, 0.1329, 0.0545], ["O", "2i", 0.2811, 0.8588, 0.7821], ["O", "2i", 0.4726, 0.5853, 0.6798], ["O", "2i", 0.4794, 0.8291, 0.3431]], "relaxed_in": "r²SCAN+rVV10", "starting_structure": "a calculated one from the Materials Project"}, "values": {"net_doping_per_cm3": [1e+18, 1e+19, 1e+20, 1e+21], "seebeck_coefficient_microvolt_per_K": {"300 K": [627, 430, 237, 81], "600 K": [716, 517, 321, 136], "900 K": [762, 563, 365, 173]}, "seebeck_coefficient_with_scattering_by_density_of_states_microvolt_per_K": {"300 K": [564, 366, 176, 23], "600 K": [654, 456, 260, 80], "900 K": [709, 510, 313, 126]}, "seebeck_coefficient_by_axis_microvolt_per_K": {"best conducting": {"300 K": [625, 427, 235, 80], "600 K": [710, 512, 315, 131], "900 K": [754, 556, 358, 167]}, "second": {"300 K": [629, 431, 239, 82], "600 K": [714, 516, 319, 133], "900 K": [760, 562, 364, 174]}, "third": {"300 K": [630, 433, 240, 81], "600 K": [733, 535, 339, 157], "900 K": [781, 583, 385, 186]}}, "conductivity_over_relaxation_time_1e18_per_ohm_m_s": {"300 K": [0.0093, 0.092, 0.9, 6.7], "600 K": [0.0065, 0.065, 0.63, 5.1], "900 K": [0.0047, 0.047, 0.46, 4.0]}, "conductivity_over_relaxation_time_by_axis_1e18_per_ohm_m_s": {"best conducting": {"300 K": [0.015, 0.15, 1.4, 10], "600 K": [0.01, 0.1, 0.97, 7.8], "900 K": [0.0071, 0.071, 0.69, 5.9]}, "second": {"300 K": [0.0084, 0.083, 0.81, 6.2], "600 K": [0.0059, 0.059, 0.57, 4.6], "900 K": [0.0042, 0.042, 0.42, 3.6]}, "third": {"300 K": [0.0048, 0.048, 0.46, 3.4], "600 K": [0.0036, 0.036, 0.35, 2.9], "900 K": [0.0029, 0.029, 0.28, 2.5]}}, "fermi_level_below_the_valence_band_top_eV": {"300 K": [-0.13, -0.07, 0.0, 0.1], "600 K": [-0.32, -0.2, -0.08, 0.07], "900 K": [-0.53, -0.35, -0.17, 0.02]}, "conductivity_mass_in_electron_masses": {"300 K": [3.0, 3.0, 3.1, 4.2], "600 K": [4.4, 4.4, 4.5, 5.5], "900 K": [6.0, 6.0, 6.1, 7.1]}, "seebeck_mass_in_electron_masses": {"300 K": [2.8, 2.8, 2.8, 2.8], "600 K": [2.8, 2.8, 2.8, 2.7], "900 K": [2.7, 2.7, 2.6, 2.5]}, "highest_power_factor_over_relaxation_time_1e10_W_per_m_K2_s": {"300 K": 6.0, "600 K": 10, "900 K": 12}, "doping_at_that_power_factor_per_cm3": {"300 K": 3e+20, "600 K": 6e+20, "900 K": 9e+20}, "seebeck_coefficient_at_that_power_factor_microvolt_per_K": {"300 K": 156, "600 K": 180, "900 K": 186}, "gap_of_these_bands_eV": 5.78}, "ground_state": {"method": "r²SCAN+rVV10", "program": "dft", "energy_above_hull_meV_per_atom": 0, "magnetic_order": "none"}, "notes_on_the_results": {"notes": ["The bands are r²SCAN's, corrected by a fit to HSE06's own levels at 40 k-points. Near the edges the fit misses a point that is left out of it by about 3 meV, on average.", "The bands have a gap of 5.78 eV, against a gap of 4.78 eV in r²SCAN with spin–orbit coupling.", "Within 0.3 eV of their top, the valence bands have maxima at Γ (one valley) and at the zone-boundary point k = (0, 0.5, 0) (one valley, 0.20 eV lower). Here k is in the reciprocal axes of the conventional cell. Valleys with a barrier of under 15 meV between them count as one."]}, "run_times": {"this_property": ["r²SCAN single point (22 atoms, 36 k-points): 14 s on 4 vCPUs (AMD EPYC).", "r²SCAN single point (22 atoms, 140 k-points): 13 s on 16 vCPUs (AMD EPYC).", "r²SCAN single point with band energies, 3 runs (22 atoms, 36 k-points): from 8 s (bands at 15 k-points) to 11 s (bands at 52 k-points) on 16 vCPUs (AMD EPYC), summing to 30 s.", "r²SCAN+SOC single point with band energies, 5 runs (22 atoms, 36 k-points): from 23 s (bands at 10 k-points) to 77 s (bands at 63 k-points) on 16 vCPUs (Intel Xeon), summing to 4.3 min.", "Gaussian-process model of a hybrid's correction to the bands, 3 runs: 2 s each on 4 vCPUs (AMD EPYC), summing to 6 s.", "HSE06+SOC single point with band energies, 3 runs (22 atoms, 18 k-points, light settings): from 49 s (bands at 12 k-points) to 82 s (bands at 9 k-points) on 32 vCPUs, summing to 3.3 min.", "BoltzTraP2, band interpolation and Boltzmann transport (22 atoms, 15 bands, 166 irreducible k-points): 5 s on 4 vCPUs (AMD EPYC).", "BoltzTraP2, band interpolation and search for valleys (22 atoms, 15 bands, 166 irreducible k-points): 2 s on 4 vCPUs (AMD EPYC).", "Together these used 3.1 vCPU-hours."]}}